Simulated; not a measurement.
{"formula": "Li7W5O16", "space_group": "P1", "property": "magnetic ground state among collinear orders", "method": {"name": "r²SCAN+U (U = 3 eV on W)", "program": "dft", "known_error": "On oxides and halides with a U in our tests, it told rightly whether a magnet has a net moment or is an antiferromagnet in 158 of 184, missed measured ordered moments by 0.3 μB on average, and gave an order to 10 of 11 that really have none. Its competing phases and elements may have used any of our builds. Put on one zero, their energies agreed within 0.13 meV per atom in nine of ten, but about one magnetic run in fifty ended in another state."}, "notes": ["The moments are spins alone, and a site's is that within a sphere whose radius is about 0.4 of its atom's shortest bond. That holds only a third to three quarters of a 4d or 5d ion's spin.", "A label such as W2 counts that element's sites, in the structure's order.", "The values with spin–orbit coupling rest on a further run, with no atom moved and the spins started along c. All the others leave it out.", "The gap in r²SCAN+U may be too narrow, but a U on Mo or W can also open a gap in a crystal that is really a metal.", "The magnetic orders were compared without spin–orbit coupling, which is strong on W, and can change which is lowest.", "A U can give moments to a compound with one d electron that really has none, as it does the metal SrVO₃, and VO₂, whose ions really pair."], "caution": "Some of these results are doubtful; see the notes after them.", "values": {"magnetic_order": "antiferromagnetic", "kind_of_order_is_decided_in_this_method": true, "net_moment_μB_per_formula_unit": 0.0, "site_moments_μB": {"W2": [0.61, -0.61], "W3": [0.4, -0.4], "W4": [0.21, -0.21], "W5": [0.36, -0.36], "O8": [0.05, -0.05], "O13": [0.04, -0.04], "O14": [0.04, -0.04]}, "with_spin_orbit": {"sizes_of_spin_moments_μB": {"W": {"from": 0.02, "to": 0.59}}}, "without_it_on_the_same_k_points": {"sizes_of_spin_moments_μB": {"W": {"from": 0.02, "to": 0.61}}}, "list_of_orders": [{"order": "the ground state's order (spins opposed in none of the W3–W5 pairs at 3.04 Å, all of the W2–W5 pairs at 3.60 Å, none at 3.84 Å and none of the W2–W3 pairs at 5.42 Å)", "energy_meV_per_magnetic_atom": -22}, {"order": "spins opposed in none of the W3–W5 pairs at 3.04 Å, all of the W2–W5 pairs at 3.60 Å, none at 3.84 Å and all of the W2–W3 pairs at 5.42 Å", "energy_meV_per_magnetic_atom": -22}, {"order": "spins opposed in all of the W3–W5 pairs at 3.04 Å, all of the W2–W5 pairs at 3.60 Å, none at 3.84 Å and none of the W2–W3 pairs at 5.42 Å", "energy_meV_per_magnetic_atom": -21}, {"order": "parallel spins", "energy_meV_per_magnetic_atom": 0}]}, "structure": {"cell": {"a": 5.919, "b": 5.897, "c": 9.767, "alpha": 90.95, "beta": 88.95, "gamma": 120.8}, "sites": [["Li", "1a", 0, 0, 0], ["Li", "1a", 0.0087, 0.5069, 0.1898], ["Li", "1a", 0.1784, 0.3143, 0.5199], ["Li", "1a", 0.2741, 0.2503, 0.2638], ["Li", "1a", 0.3404, 0.171, 0.7864], ["Li", "1a", 0.5188, 0.5126, 0.0013], ["Li", "1a", 0.6618, 0.8359, 0.7045], ["W", "1a", 0.0137, 0.5, 0.7928], ["W", "1a", 0.1543, 0.7942, 0.5024], ["W", "1a", 0.5122, 0.9967, 0.0231], ["W", "1a", 0.6985, 0.3369, 0.5031], ["W", "1a", 0.7022, 0.8249, 0.2711], ["O", "1a", 0.0328, 0.4798, 0.3856], ["O", "1a", 0.0184, 0.9784, 0.3874], ["O", "1a", 0.1592, 0.3369, 0.8681], ["O", "1a", 0.1703, 0.8177, 0.8848], ["O", "1a", 0.2852, 0.6514, 0.6435], ["O", "1a", 0.3483, 0.1478, 0.5993], ["O", "1a", 0.345, 0.1683, 0.089], ["O", "1a", 0.3772, 0.7018, 0.1514], ["O", "1a", 0.5313, -0.0136, 0.4005], ["O", "1a", 0.5566, 0.5022, 0.3958], ["O", "1a", 0.6498, 0.854, 0.9026], ["O", "1a", 0.6867, 0.3336, 0.8786], ["O", "1a", 0.8139, 0.1371, 0.1481], ["O", "1a", 0.8205, 0.6826, 0.1486], ["O", "1a", 0.8447, 0.216, 0.6364], ["O", "1a", 0.8495, 0.652, 0.6465]], "relaxed_in": "r²SCAN+U (U = 3 eV on W)", "starting_structure": "a calculated one from the Materials Project"}, "ground_state": {"method": "r²SCAN+U", "program": "dft", "energy_above_hull_meV_per_atom": 57}, "notes_on_the_results": {"notes": ["By their coarse meshes of k-points, the list's energies can be several meV off.", "The crystal's relaxation moved far from the starting structure.", "The lowest calculated mixture of competing phases rests on the fitted energy of W, with which that metal's compounds are usually off by 0.1 eV for each of its atoms, and seldom by over 0.3. Alloys and other metal-rich compounds of W are left out in r²SCAN+U, and one of them might lower the mixture.", "Spins are parallel out to 3.08 Å, and opposed in all of the W2–W5 pairs at 3.61 Å and in none at 3.85 Å. That leaves out the W atoms with smaller moments. The spins form (1 −2 0) layers 1.5 Å apart, two up and two down.", "This is the lowest state found from 19 collinear starts. The list's distances and energies, per magnetic atom, are from rougher runs with fewer k-points, on one structure from earlier in the search, far from the final one. With the two compared states relaxed and with the full k-points, this state lies 15.1 meV per magnetic atom below parallel spins. The list leaves out further states, from −18.5 up. The atoms that count as magnetic here are 3/5 of the W.", "The electrons with a U may settle in several states, and this is the lowest that a search found in this cell.", "A U works against bonds between atoms of Mo or W, and favours moments in their place: in our tests with r²SCAN, it removed the pairs of MoO₂'s measured structure, and took the real La₂Mo₂O₇ from 9 to 67 meV per atom above the hull. This crystal has such bonds, so its energy above the hull is probably too high. Here such atoms have moments and lie near enough to bond, so those moments, the structure and any gap may be false."]}}